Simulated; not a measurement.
{"formula": "Zr4CoN2", "space_group": "Cmcm", "property": "relaxed structure and formation energy", "method": {"name": "r²SCAN", "program": "dft", "known_error": "On magnetic metals in our tests, it missed measured formation enthalpies by 0.08 eV per atom and volumes by 2% on average. Its competing phases and elements may have used one too. Put on one zero, their energies agreed within 0.13 meV per atom in nine of ten, but about one magnetic run in fifty ended in another state."}, "notes": ["A learned potential took the relaxation's first steps, and DFT finished it. No distortion of lower symmetry was looked for, except any that an order of spins or orbitals brings, so the crystal may be unstable against one.", "The hull is built from a list of measured and predicted phases of these elements, in the same method. Most of those were relaxed by a learned potential and then loosely by DFT, which in a few left the potential's cell as it was.", "In our tests the cohesive energies of 22 transition metals missed by 0.4 eV per atom on average, and a compound carries its elements' errors in proportion.", "The states at the Fermi level are averaged over about 0.1 eV.", "A label such as Zr1 counts that element's sites, in the structure's order.", "Our list of phases has no other structure of this formula, so none was compared.", "r²SCAN can give a metal moments that are too large, or that the real one lacks, and can choose the wrong order."], "structure": {"cell": {"a": 3.273, "b": 11.01, "c": 11.67}, "sites": [["Zr", "4a", 0, 0, 0], ["Zr", "4c", 0, 0.4336, 0.25], ["Zr", "8f", 0, 0.2684, 0.6113], ["Co", "4c", 0, 0.1117, 0.25], ["N", "8f", 0, 0.3662, 0.0595]], "relaxed_in": "r²SCAN", "before_relaxation": {"source": "a calculated one from the Alexandria database", "space_group": "Cmcm", "cell": {"a": 3.3, "b": 11.008, "c": 11.714}, "sites": [["Zr", "4a", 0, 0, 0], ["Zr", "4c", 0, 0.4358, 0.25], ["Zr", "8f", 0, 0.2691, 0.6113], ["Co", "4c", 0, 0.1101, 0.25], ["N", "8f", 0, 0.366, 0.06]]}}, "values": {"formation_energy_eV_per_atom": -1.246, "energy_above_hull_meV_per_atom": 1, "cohesive_energy_eV_per_atom": 6.54, "band_gap_eV": 0.0, "states_at_fermi_level_per_eV_per_atom": 0.42, "unenhanced_sommerfeld_coefficient_mJ_per_K2_per_mol_of_atoms": 0.99, "density_g_per_cm3": 7.14, "volume_Å3_per_atom": 15.02, "magnetic_order": "antiferromagnetic", "kind_of_order_is_decided_in_this_method": true, "net_moment_μB_per_formula_unit": 0.0, "dimensions_of_bonding": 3, "is_polar": false, "nearest_neighbours_Å": {"Zr–N": 2.27, "Zr–Co": 2.55}, "neighbours": {"Zr1": "4 N at 2.31 Å, 2 Co at 3.17 Å and 12 Zr at 3.23 to 3.42 Å", "Zr2": "2 N at 2.34 Å, 2 Co at 2.55 Å and 10 Zr (4 at 3.20, 2 at 3.27 and 4 at 3.42 Å)", "Zr3": "3 N (1 at 2.27 and 2 at 2.29 Å), 2 Co at 2.65 Å and 10 Zr at 3.10 to 3.30 Å", "Co": "8 Zr (2 at 2.55, 4 at 2.65 and 2 at 3.17 Å)", "N": "6 Zr at 2.27 to 2.34 Å [NZr₆ octahedron, angles 86 to 95°]"}, "shortest_distances_of_other_pairs_Å": {"Co–Co": 3.27}, "lowest_mixture_of_other_formulas": [{"formula": "CoZr6N4", "space_group": "Cmcm", "share_of_atoms": 0.524, "formation_energy_eV_per_atom": -1.506, "structure_is_from": "Alexandria"}, {"formula": "Zr3CoN", "space_group": "Cmcm", "share_of_atoms": 0.476, "formation_energy_eV_per_atom": -0.963, "structure_is_from": "Alexandria"}], "energy_above_that_mixture_meV_per_atom": 1}, "notes_on_the_results": {"notes": ["Through its 4 N, Zr1 shares edges with 4 Zr, and corners with 12 Zr (Zr–N–Zr 92 to 178°). Through its 2 N, Zr2 shares corners with 10 Zr (Zr–N–Zr 87 to 170°). Through its 3 N, Zr3 shares edges with 3 Zr, and corners with 9 Zr (Zr–N–Zr 87 to 178°). That count leaves out Co.", "The formation energy is relative to ω-Zr (lower in r²SCAN than its usual form), ferromagnetic fcc Co (lower in r²SCAN than its usual form) and N₂ molecules.", "The relaxed crystal is itself among the listed phases, one from Alexandria."]}, "run_times": {"relaxation_and_ground_state": ["The learned potential PET-OMat, first guess at the structure, which DFT may not use (14 atoms): 9 s on 4 vCPUs (AMD EPYC).", "r²SCAN single point, 5 runs (14 atoms): from 19 s (48 k-points, spin-polarised) to 1.8 min (540 k-points, spin-polarised) on 4 vCPUs, summing to 4.9 min.", "r²SCAN single point, 13 runs (spin-polarised): from 15 s (14 atoms, 240 k-points, light settings) to 4.3 min (56 atoms, 60 k-points, light settings) on 16 vCPUs, summing to 11 min.", "r²SCAN relaxation, 2 runs (14 atoms, 192 k-points): 43 s (5 steps) and 93 s (spin-polarised, 6 steps) on 4 vCPUs.", "r²SCAN relaxation, 2 runs (4 steps): 22 s (14 atoms, 540 k-points) and 2.0 min (28 atoms, 270 k-points, spin-polarised) on 16 vCPUs (AMD EPYC).", "r²SCAN single point, 3 runs (28 atoms, spin-polarised, light settings): from 64 s (120 k-points) to 1.9 min (162 k-points) on 16 vCPUs (AMD EPYC), summing to 4.1 min.", "r²SCAN single point with band energies (28 atoms, 270 k-points, bands at 129 k-points, spin-polarised): 2.7 min on 16 vCPUs (AMD EPYC).", "Together these used 5.9 vCPU-hours."]}}